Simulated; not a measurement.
{"formula": "Li4CrNbO6", "space_group": "C2", "property": "Bader charges", "method": {"name": "r²SCAN+U (U = 1 eV on Cr), with Bader's analysis of the density", "program": "our DFT code", "known_error": "In our tests on over 100 crystals, our DFT code's and VASP's mean charges of an element differed by 0.01 e in the median, and by about 0.3 e at most, in perchlorates, where our DFT code's match a calculation with all the electrons."}, "notes": ["A Bader charge is not an oxidation state: in a salt it's usually smaller, and in an alloy it also counts how the atoms share the space.", "Our own script averages the atoms' charges, and gives any maximum of the density on a bond between two like atoms of a non-metal or metalloid to those atoms.", "The remaining notes are on the crystal's structure and ground state.", "In our tests on oxides, the gap in r²SCAN with a U missed measured ones by 0.5 eV on average, and was about as often too wide as too narrow.", "r²SCAN+U can choose the wrong magnetic order, or give one to a crystal that really has none."], "caution": "The crystal's structure or ground state is in some doubt; see the notes after the results.", "structure": {"cell": {"a": 5.104, "b": 8.836, "c": 5.105, "beta": 109.46}, "sites": [["Li", "2a", 0, 0, 0], ["Li", "2a", 0, 0.3176, 0], ["Li", "2a", 0, 0.674, 0], ["Li", "2b", 0, 0.1611, 0.5], ["Cr", "2b", 0, 0.829, 0.5], ["Nb", "2b", 0, 0.4949, 0.5], ["O", "4c", 0.2253, 0.6615, 0.7342], ["O", "4c", 0.2467, 0.486, 0.2705], ["O", "4c", 0.2476, 0.8383, 0.2689]], "relaxed_in": "r²SCAN+U (U = 1 eV on Cr)", "starting_structure": "a calculated one from the Open Quantum Materials Database"}, "values": {"mean_charges_e": {"Li": 0.9, "Cr": 1.82, "Nb": 2.82, "O": -1.37}, "mean_basin_volumes_Å3": {"Li": 2.9, "Cr": 7.5, "Nb": 8.7, "O": 13.4}}, "ground_state": {"method": "r²SCAN+U", "program": "our DFT code", "energy_above_hull_meV_per_atom": 19, "magnetic_order": "antiferromagnetic", "kind_of_order_is_decided_in_this_method": false}, "notes_on_the_results": {"notes": ["The remaining notes are on the crystal's structure and ground state.", "The magnetic order is undecided, since the lowest states are too close to rank with confidence.", "The gap depends on the order: in r²SCAN+U and on the same k-points, another state, with a net moment of 3.0 μB per formula unit, has a gap that is 0.21 eV narrower."]}, "run_times": {"this_property": ["Our DFT code, r²SCAN+U single point with Bader charges (24 atoms, 225 k-points, spin-polarised): 50 s on 16 vCPUs (Intel Xeon)."]}}